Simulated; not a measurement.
{"step": "Ti(N(CH3)2)2(C2H5)Cl* → Ti(N(CH3)2)2Cl* + C2H5*", "face": "γ-TiAl(110)", "about": "Part of a network of reactions for the thermal atomic layer deposition of TiAl on itself. The slab was cut from the crystal at rev-vdW-DF2's lattice (a = 2.808, c = 4.064 Å), and is 8.4 Å thick, with its lowest 57% of atoms held and Al outermost. Its indices are those of the usual four-atom cell, whose a is √2 times that one. In rev-vdW-DF2 it had the lowest surface energy, by only 1 to 3%, of 8 endings of 5 low-index faces that aren't polar, each in its smallest cell, at chemical potentials midway between those of the film's equilibria with its two neighbouring solids. In rev-vdW-DF2's tests of this slab with Cl, CO and an adatom, a finer k-mesh than the energies' moved an energy of adsorption by up to 0.02 eV (1.3%), a wider cell (where the site was the same) by 0.02 eV (1.4%), and more held layers by 0.09 eV (6.0%), where the percentages are of those energies' mean size. The film is taken to be this form of the crystal, though it may grow in another, or be amorphous. The clean slab has no moment in rev-vdW-DF2, but r²SCAN+rVV10 has a magnetic state that is 5 meV an atom lower, which isn't used.", "method": "Plane-wave PAW DFT in our DFT code. rev-vdW-DF2 made the structures and vibrations, from starts that learned potentials proposed, and r²SCAN+rVV10, optB88-vdW and RPBE are single points on those structures. optB88-vdW is close kin to rev-vdW-DF2, so their agreement shows little, and RPBE has no dispersion, so it binds large fragments too weakly. A star marks what is adsorbed. Each fragment is alone in its cell on a clean face, where a film that grows is crowded and rough. Energies are electronic, with no zero-point energy unless they say so. The slab is Al64Ti48, with its lowest 64 atoms held, in a cell of 1.83 nm² by 25 Å, with a dipole correction. Its k-mesh is 2×2 shifted for structures and 2×2 shifted for energies, which are extrapolated from a Gaussian smearing of 0.2 eV. Each energy had a search for lower electronic states. rev-vdW-DF2's also tested for a magnet, and the other methods have spin only where it found one. Wavenumbers are with the slab held still, so by the reduced mass the stretch of a bond to one of its atoms is too low, by up to about half where that atom is much the lighter. Reactants and products are each at their lowest found, and apart, from runs that aren't among those timed here. Atoms count as bonded within 1.22 times the sum of their covalent radii plus 0.1 Å, and hollows of different stacking aren't told apart.", "search": "The learned potential PET-MAD began 36 scans and 80 guesses with the bonds half made, and refined the lowest, which it also tried at 24 other places. Another learned potential climbed from 32 copies of the lowest tops. DFT tried 2 of the lowest paths, and a lower one may exist. Moves between sites and conformers are taken to be faster than the step. One calculator jumped between all these structures, which is the likely cause of any warning on its trajectory's energy.", "known_errors": ["Against 15 barriers of small molecules on Ru, Rh, Ir and NiAl, derived from measurements (three are those of functionals that match molecular beams, one of them RPBE), the mean absolute error was 0.41 eV (46% of the mean size) in rev-vdW-DF2, 0.50 (55%) in r²SCAN+rVV10, 0.35 (39%) in optB88-vdW and 0.16 (18%) in RPBE. On average rev-vdW-DF2 put the 7 from the gas 0.56 eV (77%) too low, the 5 splittings on the surface 0.29 eV (31%) too low and the 3 recombinations 0.28 eV (22%) too high. In rev-vdW-DF2, 29 differences between them of over 0.2 eV (0.87 on average) were 58% off, and 86% had the right sign. So rev-vdW-DF2 missed our pass mark (0.2 eV and 25%, with differences under 50% off and 85% right in sign). RPBE met it. Trends between faces are barely tested. No measured case had a halogen, a precursor or a large ligand, or was on Mo or a silicide.", "In all 26 whole reactions that were checked against tabulated enthalpies (of metal halides, carbonyls and RuO₄), all four methods put the way from the gaseous precursor to the film too far uphill, by a mean 1.6 to 1.9 eV a molecule (47% to 57% of the mean size). Their spread doesn't show this error, and how it's shared among the steps is unknown.", "A random 162 steps were searched again on PET-MAD alone, about three times as hard and from another seed. In rev-vdW-DF2 its top was over 0.1 eV lower (about 14% of a typical barrier) in 24, and that much higher in 11. Only 10 of the lower ones were converged saddles that lead to the products, and those were at most 0.5 eV lower.", "As a test of the program alone, VASP made r²SCAN+rVV10 single points on the same structures for 1099 steps of smaller fragments without spin. Its barriers differed from our DFT code's by a mean 0.004 eV (0.6% of their mean size), and by at most 0.03."], "outcome": "The top is a saddle that was converged on DFT's forces, with a negative curvature along its mode. DFT relaxations from its two sides gave the structures before and after it. Those could stop at 0.05 eV/Å, so either may be a shelf and no true minimum.", "top_above_the_reactants_eV": {"rev-vdW-DF2": 0.62, "r²SCAN+rVV10": 0.73, "optB88-vdW": 0.62, "RPBE": 0.4, "range": "0.33 eV, 56% of their mean size (0.11 eV without RPBE)"}, "reaction_energy_eV": {"rev-vdW-DF2": -0.04, "r²SCAN+rVV10": 0.04, "optB88-vdW": -0.09, "RPBE": -0.56, "range": "0.60 eV, 329% of their mean size (0.13 eV without RPBE)", "signs": "differ"}, "rates": {"about": "By transition-state theory, at kT/h over the highest in free energy of the top and the two sides, with no tunnelling, diffusion or count of equivalent paths. Where two fragments meet, a constant is per site, and is to be multiplied by both coverages. The adsorbate's atoms vibrate harmonically on a rigid slab, with imaginary modes and those under 50 cm⁻¹ raised to that, which understates the entropy of what is loosely bound.", "°C": [200, 300, 400], "forward": {"rev-vdW-DF2_zero_point_change_to_the_top_eV": -0.08, "rev-vdW-DF2_prefactor_over_the_top_at_300_°C_per_s": "2.8e+13", "log10_rate_constant_per_s": {"rev-vdW-DF2": [7.6, 8.7, 9.4], "r²SCAN+rVV10": [6.4, 7.7, 8.7], "optB88-vdW": [7.5, 8.6, 9.4], "RPBE": [9.9, 10.6, 11.1], "range": [3.5, 2.9, 2.4], "range_without_RPBE": [1.2, 1.0, 0.7]}}, "backward": {"rev-vdW-DF2_zero_point_change_to_the_top_eV": 0.0, "rev-vdW-DF2_prefactor_over_the_top_at_300_°C_per_s": "1.3e+11", "log10_rate_constant_per_s": {"rev-vdW-DF2": [4.1, 5.3, 6.2], "r²SCAN+rVV10": [3.9, 5.1, 6.0], "optB88-vdW": [3.6, 4.9, 5.8], "RPBE": [0.9, 2.7, 3.9], "range": [3.2, 2.6, 2.3], "range_without_RPBE": [0.5, 0.4, 0.4]}}}, "in_rev-vdW-DF2": {"apart": {"Ti(N(CH3)2)2(C2H5)Cl*": "Ti to 4 Al and 1 Ti; C to 1 Al; N to 1 Al (×2); Cl to 1 Al", "Ti(N(CH3)2)2Cl*": "Ti to 4 Al and 1 Ti; N to 1 Al (×2)", "C2H5*": "C to 1 Al"}, "along_the_path": {"before": {"eV_against_the_top_on_the_structures_mesh": -0.46, "parting_Ti1–C2_Å": 2.32, "bonded": "Ti to 4 Al and 1 Ti; C to 1 Al; N to 1 Al (×2); Cl to 1 Al"}, "top": {"eV_against_the_top_on_the_structures_mesh": 0.0, "parting_Ti1–C2_Å": 3.84, "bonded": "Ti to 4 Al and 1 Ti; C to 2 Al; N to 1 Al (×2); Cl to 1 Al"}, "after": {"eV_against_the_top_on_the_structures_mesh": -0.69, "parting_Ti1–C2_Å": 5.03, "bonded": "Ti to 4 Al and 1 Ti; C to 1 Al; N to 1 Al (×2); Cl to 1 Al"}}, "at_the_top": {"bonds_to_the_slab_Å": {"Ti1–Ti(s)": [2.68], "Ti1–Al(s)": [2.78, 2.83, 2.84, 3.11], "C2–Al(s)": [2.2, 2.5], "N13–Al(s)": [1.99], "N22–Al(s)": [1.99], "Cl27–Al(s)": [2.45]}, "own_bonds_Å": {"C2–C5": 1.53, "Ti1–N13": 2.2, "C9–N13": 1.48, "N13–C14": 1.48, "Ti1–N22": 2.17, "C18–N22": 1.48, "N22–C23": 1.47, "Ti1–Cl27": 2.41}, "bader_charge_e": -1.93, "bader_charges_e": {"Ti1": 1.15, "C2": -0.67, "C5": 0.02, "C9": 0.3, "N13": -1.36, "C14": 0.29, "C18": 0.31, "N22": -1.36, "C23": 0.28, "Cl27": -0.75}, "work_function_eV": {"clean": 4.27, "with_it": 3.77}, "d_band_centre_of_the_bonded_atoms_when_clean_eV": 1.13, "moment_of_the_cell_μB": 0.18, "largest_move_of_a_slab_atom_Å": 0.23, "wavenumbers_cm-1": "68i 67 77 89 109 117 122 132 144 167 184 188 198 200 207 210 224 238 253 268 280 284 290 303 319 325 389 397 469 493 500 858 889 893 927 983 1016 1022 1069 1070 1090 1094 1122 1123 1143 1184 1193 1200 1351 1367 1381 1382 1407 1412 1418 1422 1425 1429 1435 1436 1438 1440 1450 1452 2751 2858 2874 2878 2893 2896 2902 2909 2920 2934 2945 2968 2977 3013 3020 3024 3040", "structure_Å": "Ti1 0.00 0.00 1.49; C2 3.79 0.37 1.93; H3 4.29 -0.63 2.04; H4 2.90 0.19 2.55; C5 4.69 1.41 2.59; H6 4.31 2.44 2.46; H7 5.70 1.40 2.15; H8 4.79 1.23 3.68; C9 1.28 2.45 2.97; H10 1.31 1.89 3.93; H11 1.25 3.53 3.22; H12 2.21 2.27 2.43; N13 0.10 2.09 2.16; C14 -1.08 2.67 2.82; H15 -1.99 2.47 2.24; H16 -1.22 2.24 3.83; H17 -0.96 3.76 2.92; C18 -0.63 -2.82 2.95; H19 -0.73 -2.37 3.95; H20 -0.28 -3.86 3.06; H21 -1.63 -2.85 2.48; N22 0.32 -2.06 2.11; C23 1.66 -2.22 2.69; H24 1.89 -3.29 2.87; H25 1.75 -1.70 3.67; H26 2.43 -1.83 2.01; Cl27 -2.21 -0.21 2.42; Ti(s) 0.19 0.01 -1.19; Al(s) -2.23 -0.84 0.05; Al(s) 0.32 2.53 0.22; Al(s) 0.15 -2.50 0.18; Al(s) 2.65 0.87 0.12; Al(s) 4.81 -0.77 -0.06"}}, "notes": ["Whatever has over nine atoms other than H is in a wider cell than the rest. Each energy is taken against its own cell's clean slab."], "doubts": ["Some of these results are doubtful; see the notes after them."], "notes_on_the_results": {"doubts": ["The top has a moment, but r²SCAN+rVV10 would make the whole slab a magnet. So that method ran without spin, and its energy includes rev-vdW-DF2's change with spin, of -0.00 eV.", "The top has a moment in RPBE that differs from rev-vdW-DF2's by over 2 μB, so that energy may include the slab's own magnetism."]}, "run_times": ["a search for a fragment's poses with the learned potential PET-MAD (139 atoms): 2,155 s on 16 vCPUs (Intel Xeon).", "a search for a step's saddles with the learned potential PET-MAD (139 atoms): 4,290 s on 16 vCPUs (AMD EPYC).", "rev-vdW-DF2 search for a saddle and its ends in our DFT code, with the learned potential PET-MAD choosing the steps (139 atoms): 4,175 s on 16 vCPUs (Intel Xeon).", "rev-vdW-DF2 relaxation of a slab in our DFT code (112 atoms): 58 s on 16 vCPUs (AMD EPYC).", "rev-vdW-DF2 single point on a slab in our DFT code, with a search for lower electronic states, 4 runs (112 to 139 atoms): 33 to 1,088 s each on 16 vCPUs (AMD EPYC, Intel Xeon).", "r²SCAN+rVV10 single point on a slab in our DFT code, with a search for lower electronic states, 2 runs (112 to 139 atoms): 116 to 187 s each on 16 vCPUs (AMD EPYC, Intel Xeon).", "optB88-vdW single point on a slab in our DFT code, with a search for lower electronic states, 2 runs (112 to 139 atoms): 92 to 2,575 s each on 16 vCPUs (Intel Xeon).", "RPBE single point on a slab in our DFT code, with a search for lower electronic states, 2 runs (112 to 139 atoms): 26 to 1,537 s each on 16 vCPUs (AMD EPYC, Intel Xeon).", "searches for saddles and their ends with a learned potential, and not DFT (139 atoms): 49 s on one shared H100.", "rev-vdW-DF2 force constants of an adsorbate by finite differences in our DFT code, 5 runs (139 atoms): 1,694 to 5,244 s each on 16 vCPUs (AMD EPYC, Intel Xeon)."]}